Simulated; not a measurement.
{"material": "amorphous SiO₂/largely crystalline HfO₂ with an oxide layer of 75% Gd and 25% In", "family": "dipole layers between amorphous silica and largely crystalline hafnia", "design": {"dopant": "Gd", "codopant": "In", "share": 25}, "added_cations_1e14_per_cm2": {"Gd": 5.44, "In": 1.81}, "method": "Learned potentials made this structure. NEP89 quenched the two films, and PET-MAD relaxed them, and then, with every mass set to 25 u, melted the middle of the stack at 5000 K, held it at 3200 K for 4.5 ps, cooled it to 1400 K in 9 ps and then to 100 K, and relaxed it. r²SCAN in VASP at 420 eV (PAW, Γ point, dipole correction) then relaxed it for up to 12 steps, towards 0.12 eV/Å. Atoms tagged 0 stayed where the potentials put them, and those tagged 2 moved as one body. A threshold shift is the vacuum step of a blank, which is the same stack with a layer of HfO₂, less this stack's. The learned potential is poor for open 4f shells, so it melted Y in place of Gd, and only the DFT relaxation tells the two apart. There Gd is trivalent, with its 4f electrons held in the core, so their levels are left out of the gap. Our DFT code has no PAW file of Eu, Gd or Yb with 4f in the core, so VASP calculated these cells. The undoped ones are our DFT code's.", "check_against_measurements": "This method missed its check: for six elements, differences between mean shifts were 0.32 V off, where 0.25 was allowed and predicting no change gives 0.44. That supports a large change's direction, and not its size. The other quantities are unchecked. Measured with Gd alone, in other stacks: about −0.35 V from a cap of unknown dose, though +0.11 V without the gate's silicon overlayer (Caraveo-Frescas et al., Applied Physics Letters, 2012). No measured shift was compared for In.", "limits": "There is no silicon channel, gate metal or fixed charge, and the layer was put at the interface by hand. The potentials have no explicit long-range electrostatics. PET-MAD's energies favour large dipoles more than r²SCAN's do, so it probably exaggerates differences between layers. The slab's free faces can set its gap. The melt's height is fixed by an assumed volume for each oxide, which the added thickness mostly repeats.", "note": "This is one small glass. Its step scatters from glass to glass by 0.6 to 1.2 V, depending on the layer, so only the mean of many is a prediction. A state's shares are of its weight inside VASP's PAW spheres, and another division would give other shares.", "zero_of_the_shifts": "The blank only adds HfO₂ to HfO₂, which should shift nothing, yet its vacuum step lies 0.26 ± 0.05 V from that of the stack with no layer, for an unknown cause. So the zero of these shifts is unsure by about that much, and those from the blank were mostly more negative than the measured ones.", "threshold_shift_of_all_cells_V": {"mean": -0.324, "standard_error": 0.075, "cells": 127, "mean_from_the_stack_with_no_layer": -0.064}, "r2SCAN": {"vacuum_step_hafnia_less_silica_eV": -0.246, "slab_gap_eV": 3.794, "highest_filled_state_shares": {"O": 0.95, "Si": 0.0, "Hf": 0.05, "Gd": 0.0, "In": 0.0}, "lowest_empty_state_shares": {"O": 0.38, "Si": 0.04, "Hf": 0.08, "Gd": 0.14, "In": 0.35}, "threshold_shift_V": -1.346, "largest_force_left_eV_per_angstrom": 0.183, "dopants": {"Gd": {"effective_coordination_number": 5.11, "oxygen_bond_angstrom": 2.295, "share_of_its_oxygens_on_Si": 0.21, "share_of_its_oxygens_on_Hf": 0.75}, "In": {"effective_coordination_number": 4.96, "oxygen_bond_angstrom": 2.166, "share_of_its_oxygens_on_Si": 0.22, "share_of_its_oxygens_on_Hf": 0.44}}, "Si_O_Si_bridges": 45, "oxygens_on_one_Si": 6, "O_O_bonds": 0}, "structure_from_the_learned_potentials": {"cell_angstrom": [10.5, 10.5, 29.0], "elements": "O O O Si O O Si O O Si Si Si O O Si Si O Si O Si O Si Si Si O O Si O Si O O O Si Si O O Si O O Si O O Si O O O O O O O O O O Si O Si Si O O Si O O O O O O O O Si O O O O O O O Hf Hf Hf Hf Hf Hf O Hf O Hf O O O O Hf O Hf O O O Hf O O Hf O O O O O O Hf Hf O O O O Hf Hf O O O O O O O O O O Hf O O O O O Hf Hf Hf Hf O Hf O Hf O O O O O Hf Gd Gd O O O O Gd O Gd Gd In O O In O O O O O Gd", "tags": "10010000100000111011110111110010001010000100001011110011000110000111010121122221211111121222112222112211111121212121211121222121221122221212122111111111111111111111", "positions_angstrom": [[1.098, 10.473, 12.672], [1.394, 6.51, 7.463], [8.62, 4.161, 5.206], [0.132, 6.991, 11.167], [8.257, 10.079, 8.746], [5.277, 7.773, 5.678], [3.845, 8.242, 6.246], [9.301, 0.424, 6.644], [5.08, 8.374, 10.149], [4.896, 7.31, 8.956], [1.675, 0.043, 8.832], [8.517, 4.153, 8.334], [9.757, 8.275, 7.377], [2.667, 0.768, 7.795], [8.137, 9.856, 10.318], [6.424, 2.802, 11.588], [6.929, 1.742, 12.719], [6.628, 7.547, 6.532], [4.102, 6.093, 9.726], [2.421, 0.444, 11.895], [3.823, 2.302, 9.775], [5.025, 7.229, 13.379], [4.367, 3.67, 6.249], [6.228, 8.838, 11.166], [7.735, 8.293, 10.731], [9.727, 5.746, 11.734], [8.753, 4.488, 11.283], [10.352, 8.213, 12.185], [2.022, 5.938, 6.081], [6.277, 7.185, 8.099], [6.662, 10.389, 10.854], [3.202, 4.806, 6.114], [3.911, 0.792, 6.784], [8.727, 9.536, 7.295], [6.339, 2.542, 9.916], [3.847, 7.892, 7.85], [10.152, 9.798, 12.472], [3.892, 2.138, 5.826], [4.679, 3.568, 7.838], [0.535, 7.675, 8.184], [0.061, 2.708, 6.375], [9.617, 3.216, 11.719], [7.195, 4.681, 5.876], [7.486, 8.92, 6.464], [1.434, 8.998, 8.428], [0.747, 5.16, 5.364], [9.283, 10.217, 13.778], [3.81, 9.864, 6.003], [10.351, 7.234, 9.596], [9.407, 10.401, 11.139], [5.846, 8.456, 12.666], [2.325, 2.142, 11.952], [7.202, 4.192, 7.414], [10.064, 4.243, 6.026], [7.238, 4.207, 11.874], [3.181, 6.019, 11.08], [5.148, 2.332, 8.766], [7.341, 6.294, 5.815], [0.371, 0.977, 8.63], [3.505, 2.977, 11.183], [2.232, 0.028, 10.34], [2.702, 7.331, 5.491], [9.688, 4.899, 7.477], [8.979, 2.593, 8.451], [5.714, 4.137, 5.398], [1.739, 6.711, 11.135], [4.865, 3.073, 12.04], [8.401, 4.841, 9.747], [9.943, 1.676, 7.499], [2.771, 4.435, 11.251], [5.21, 1.019, 7.78], [3.804, 0.12, 12.575], [10.042, 0.757, 23.794], [7.949, 9.303, 17.627], [0.072, 2.476, 14.454], [1.293, 3.15, 21.778], [3.045, 4.568, 22.259], [1.292, 1.905, 23.366], [8.298, 7.15, 23.369], [3.149, 5.654, 18.468], [6.545, 4.569, 22.259], [8.399, 2.892, 19.734], [5.263, 2.969, 14.994], [9.818, 5.689, 18.559], [2.603, 7.243, 19.472], [2.842, 0.947, 17.544], [6.869, 1.772, 19.156], [8.304, 8.399, 21.786], [6.525, 4.141, 20.147], [1.294, 5.678, 21.979], [10.045, 9.814, 22.272], [1.296, 8.399, 21.786], [1.322, 3.1, 19.556], [6.419, 10.261, 15.424], [10.048, 8.446, 23.748], [3.044, 8.448, 23.742], [8.294, 1.903, 23.364], [3.042, 3.2, 23.734], [4.776, 8.626, 17.275], [6.441, 4.491, 14.967], [10.043, 3.199, 23.739], [4.793, 0.429, 21.975], [10.324, 7.613, 18.674], [3.998, 6.548, 12.347], [7.942, 6.664, 19.056], [4.758, 4.089, 18.087], [6.476, 5.309, 18.463], [0.475, 6.694, 15.487], [4.796, 5.682, 21.971], [1.25, 4.805, 18.471], [6.542, 3.199, 23.73], [3.118, 4.35, 20.12], [3.042, 9.816, 22.268], [3.073, 8.597, 16.125], [3.049, 6.005, 23.787], [1.473, 2.341, 17.359], [8.296, 0.426, 21.98], [10.089, 2.067, 19.178], [6.644, 9.432, 20.095], [2.944, 1.882, 19.484], [3.044, 0.759, 23.79], [1.146, 8.633, 15.337], [1.292, 0.427, 21.981], [4.791, 3.156, 21.776], [6.543, 9.817, 22.267], [4.4, 7.924, 14.695], [6.546, 6.006, 23.786], [0.959, 5.57, 14.023], [8.3, 3.15, 21.778], [8.296, 5.679, 21.975], [8.382, 8.618, 19.52], [4.85, 2.707, 19.515], [4.792, 1.905, 23.36], [4.797, 7.152, 23.365], [10.044, 6.004, 23.791], [10.045, 4.565, 22.264], [8.333, 4.119, 18.116], [1.296, 7.151, 23.37], [2.386, 6.68, 16.684], [6.547, 8.448, 23.739], [2.995, 9.767, 20.196], [4.795, 8.404, 21.783], [6.541, 0.759, 23.788], [1.335, 8.772, 19.601], [9.745, 9.65, 15.949], [9.978, 3.048, 16.498], [6.108, 6.149, 13.855], [1.899, 9.657, 17.781], [4.811, 1.228, 17.943], [5.019, 6.492, 18.998], [6.61, 8.106, 16.021], [9.953, 4.46, 20.195], [4.96, 0.923, 14.28], [4.681, 8.57, 19.516], [8.604, 1.782, 14.015], [6.476, 5.792, 16.502], [8.689, 1.22, 16.262], [6.82, 0.668, 17.321], [3.352, 0.178, 15.727], [10.018, 9.668, 20.149], [8.179, 3.667, 14.911], [9.081, 7.703, 15.543], [10.086, 5.312, 16.622], [0.808, 3.754, 12.941]]}, "structure_after_r2SCAN": {"cell_angstrom": [10.5, 10.5, 29.0], "elements": "O O O Si O O Si O O Si Si Si O O Si Si O Si O Si O Si Si Si O O Si O Si O O O Si Si O O Si O O Si O O Si O O O O O O O O O O Si O Si Si O O Si O O O O O O O O Si O O O O O O O Hf Hf Hf Hf Hf Hf O Hf O Hf O O O O Hf O Hf O O O Hf O O Hf O O O O O O Hf Hf O O O O Hf Hf O O O O O O O O O O Hf O O O O O Hf Hf Hf Hf O Hf O Hf O O O O O Hf Gd Gd O O O O Gd O Gd Gd In O O In O O O O O Gd", "tags": "10010000100000111011110111110010001010000100001011110011000110000111010121122221211111121222112222112211111121212121211121222121221122221212122111111111111111111111", "positions_angstrom": [[1.17, 10.35, 12.64], [1.394, 6.51, 7.463], [8.62, 4.161, 5.206], [0.188, 6.912, 11.156], [8.257, 10.079, 8.746], [5.277, 7.773, 5.678], [3.845, 8.242, 6.246], [9.301, 0.424, 6.644], [5.062, 8.39, 10.129], [4.896, 7.31, 8.956], [1.675, 0.043, 8.832], [8.517, 4.153, 8.334], [9.757, 8.275, 7.377], [2.667, 0.768, 7.795], [8.168, 9.832, 10.317], [6.452, 2.758, 11.584], [6.995, 1.694, 12.67], [6.628, 7.547, 6.532], [4.124, 6.062, 9.676], [2.478, 0.372, 11.882], [3.836, 2.258, 9.767], [5.083, 7.202, 13.29], [4.367, 3.67, 6.249], [6.223, 8.864, 11.126], [7.716, 8.276, 10.692], [9.782, 5.655, 11.695], [8.746, 4.441, 11.269], [10.369, 8.116, 12.169], [2.022, 5.938, 6.081], [6.277, 7.185, 8.099], [6.69, 10.401, 10.815], [3.202, 4.806, 6.114], [3.911, 0.792, 6.784], [8.727, 9.536, 7.295], [6.348, 2.56, 9.903], [3.847, 7.892, 7.85], [10.209, 9.7, 12.47], [3.892, 2.138, 5.826], [4.679, 3.568, 7.838], [0.535, 7.675, 8.184], [0.061, 2.708, 6.375], [9.575, 3.126, 11.614], [7.195, 4.681, 5.876], [7.486, 8.92, 6.464], [1.434, 8.998, 8.428], [0.747, 5.16, 5.364], [9.361, 10.105, 13.782], [3.81, 9.864, 6.003], [10.38, 7.188, 9.59], [9.465, 10.313, 11.13], [5.845, 8.48, 12.619], [2.368, 2.067, 11.952], [7.202, 4.192, 7.414], [10.064, 4.243, 6.026], [7.23, 4.201, 11.919], [3.224, 5.943, 11.043], [5.148, 2.332, 8.766], [7.341, 6.294, 5.815], [0.371, 0.977, 8.63], [3.53, 2.921, 11.183], [2.261, 0.011, 10.317], [2.702, 7.331, 5.491], [9.688, 4.899, 7.477], [8.979, 2.593, 8.451], [5.714, 4.137, 5.398], [1.804, 6.68, 11.107], [4.891, 3.029, 12.035], [8.352, 4.828, 9.748], [9.943, 1.676, 7.499], [2.796, 4.37, 11.199], [5.21, 1.019, 7.78], [3.88, 0.062, 12.523], [10.129, 0.602, 23.614], [8.089, 9.177, 17.529], [0.2, 2.254, 14.398], [1.38, 2.995, 21.598], [3.132, 4.412, 22.079], [1.38, 1.75, 23.186], [8.386, 6.994, 23.189], [3.197, 5.48, 18.309], [6.632, 4.413, 22.078], [8.504, 2.76, 19.576], [5.496, 2.933, 14.93], [9.86, 5.52, 18.381], [2.672, 7.06, 19.315], [2.93, 0.629, 17.696], [6.979, 1.622, 19.067], [8.391, 8.244, 21.606], [6.63, 3.997, 19.985], [1.382, 5.523, 21.798], [10.133, 9.658, 22.092], [1.383, 8.244, 21.606], [1.434, 2.957, 19.419], [6.518, 10.162, 15.316], [10.136, 8.291, 23.568], [3.131, 8.293, 23.562], [8.381, 1.747, 23.184], [3.13, 3.045, 23.554], [4.856, 8.466, 17.096], [6.667, 4.433, 14.704], [10.13, 3.043, 23.559], [4.881, 0.274, 21.795], [10.373, 7.42, 18.567], [4.143, 6.406, 12.261], [7.977, 6.501, 18.851], [4.847, 3.868, 17.977], [6.535, 5.107, 18.264], [0.59, 6.58, 15.367], [4.883, 5.527, 21.791], [1.295, 4.552, 18.199], [6.629, 3.044, 23.55], [3.107, 4.28, 19.968], [3.129, 9.661, 22.088], [3.134, 8.473, 15.991], [3.136, 5.85, 23.607], [1.659, 2.053, 17.329], [8.383, 0.271, 21.8], [10.188, 1.949, 19.009], [6.75, 9.274, 19.941], [3.089, 1.784, 19.465], [3.131, 0.604, 23.61], [1.268, 8.484, 15.121], [1.379, 0.272, 21.801], [4.879, 3.0, 21.595], [6.631, 9.662, 22.087], [4.302, 7.844, 14.519], [6.633, 5.85, 23.606], [1.079, 5.484, 13.89], [8.387, 2.995, 21.598], [8.384, 5.524, 21.795], [8.472, 8.421, 19.392], [5.008, 2.51, 19.402], [4.88, 1.75, 23.18], [4.884, 6.997, 23.185], [10.132, 5.848, 23.611], [10.133, 4.41, 22.083], [8.417, 3.968, 17.962], [1.383, 6.995, 23.19], [2.422, 6.547, 16.561], [6.634, 8.292, 23.559], [3.04, 9.66, 19.907], [4.882, 8.249, 21.603], [6.629, 0.604, 23.608], [1.382, 8.551, 19.451], [10.0, 9.584, 16.004], [10.207, 2.916, 16.456], [6.262, 6.265, 13.836], [1.753, 9.433, 17.603], [4.922, 0.954, 17.947], [5.068, 6.303, 18.723], [6.848, 7.949, 15.84], [10.057, 4.326, 20.025], [4.985, 0.854, 14.322], [4.792, 8.387, 19.326], [8.641, 1.633, 14.031], [6.658, 5.591, 16.319], [8.779, 1.141, 16.209], [6.933, 0.5, 17.244], [3.416, 0.042, 15.782], [10.099, 9.492, 19.994], [8.41, 3.632, 14.699], [9.209, 7.65, 15.501], [10.135, 5.218, 16.454], [0.781, 3.621, 12.896]]}, "run_times": ["melt and quench of 2 cells with the learned potential PET-MAD, 64 runs (164 atoms): 2,525 to 8,018 s each on 4 vCPUs (AMD EPYC, Intel Xeon).", "r²SCAN relaxation in VASP, 128 runs (164 atoms): 1,011 to 12,956 s each on 16 vCPUs (AMD EPYC, Intel Xeon).", "HSE06 single point in VASP, 4 runs (164 atoms): 1,352 to 2,880 s each on 16 vCPUs (AMD EPYC)."]}